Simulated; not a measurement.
{"formula": "Ba2AuInO4", "space_group": "P4/mmm", "property": "effective masses", "method": {"name": "r²SCAN without spin–orbit coupling or phonons, as the bare bands' conductivity masses, averaged over each edge's carriers at 300 K", "program": "The DFT code and BoltzTraP2 26.3.1", "known_error": "In our tests against HSE06 with spin–orbit coupling, r²SCAN's mean masses were 8% off for the electrons of 12 semiconductors and 13% off for the holes of nine, which were mostly too light."}, "notes": ["A carrier's mass is the harmonic mean over directions.", "The distance to the next band is the least at one k-point, among the states within 0.1 eV of the edge.", "Spin–orbit coupling on its heavy atoms can change the masses markedly.", "Values are capped at 50 mₑ. A heavier mass is only rough, and the interpolation's noise can make it far too light.", "The remaining notes are on the crystal's structure and ground state.", "The gap of an oxide of Zn, Cd, In or tetravalent Sn in r²SCAN is often half the real one."], "caution": "Some of these results are doubtful; see the notes after them.", "structure": {"cell": {"a": 4.158, "c": 8.535}, "sites": [["Ba", "2g", 0, 0, 0.2753], ["Au", "1c", 0.5, 0.5, 0], ["In", "1d", 0.5, 0.5, 0.5], ["O", "2e", 0, 0.5, 0.5], ["O", "2h", 0.5, 0.5, 0.2343]], "relaxed_in": "r²SCAN", "starting_structure": "a calculated one, made by putting other elements into a structure from the Materials Project or the Crystallography Open Database and relaxing it with the learned potential PET-OMat"}, "values": {"electron_mass_mₑ": 0.49, "electron_masses_by_direction_mₑ": {"in the ab plane": 0.5, "along c": 0.49}, "electron_density_of_states_mass_mₑ": 0.58, "effective_density_of_conduction_states_at_300_K_per_cm3": 1.1e+19, "conduction_bottom_at": "Γ", "distance_to_the_next_conduction_band_eV": 2.01, "hole_mass_mₑ": 0.96, "hole_masses_by_direction_mₑ": {"in the ab plane": 0.64, "along c": "over 50"}, "hole_density_of_states_mass_mₑ": 2.1, "effective_density_of_valence_states_at_300_K_per_cm3": 7.4e+19, "valence_top_at": "M", "distance_to_the_next_valence_band_eV": 0.04}, "ground_state": {"method": "r²SCAN", "program": "dft", "energy_above_hull_meV_per_atom": 0, "magnetic_order": "none"}, "notes_on_the_results": {"notes": ["Holes, whose edge lies at M: 0.64 mₑ in the ab plane and 56 along c, with a harmonic mean of 0.96. Their density-of-states mass, with all bands and valleys, is 2.05 mₑ. At the edge's own wavevector, the next band lies 0.13 eV lower. Among the states within 0.1 eV of the edge, that vertical distance falls to about 0.04 eV.", "HSE06 puts the conduction bottom at X, so the electrons' masses may differ from these.", "With spin–orbit coupling the conduction bottom is at X, so the electrons' masses may differ from these."]}, "run_times": {"this_property": ["r²SCAN single point with band energies, 3 runs (8 atoms, 64 k-points): from 10 s (bands at 1 k-point) to 18 s (bands at 86 k-points) on 4 vCPUs (AMD EPYC), summing to 43 s.", "r²SCAN single point with band energies, 4 runs (8 atoms, 64 k-points): from 10 s to 12 s (both of those: bands at 320 k-points) on 16 vCPUs (AMD EPYC), summing to 45 s.", "BoltzTraP2, band interpolation and Boltzmann transport (8 atoms, 4 bands, 580 irreducible k-points): 18 s on 4 vCPUs (Intel Xeon).", "Together these used 16 vCPU-minutes."]}}